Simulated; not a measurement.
{"formula": "HfNI", "space_group": "R-3m", "property": "Seebeck coefficient against doping and temperature", "of": {"carriers": "electrons"}, "method": {"name": "Boltzmann equation at a constant relaxation time, on HSE06's bands with spin–orbit coupling, as our own script fitted them to its levels and r²SCAN's", "program": "The DFT code and BoltzTraP2 26.3.1", "known_error": "In our tests on 16 doped crystals with gaps under 1 eV in r²SCAN, it missed 66 measured coefficients by 20 μV/K in the median, and nine in ten by under 70. Our checks add no k-points between the lines that a note describes, so a value can occasionally be off by several times what they show, above all where many bands cross near an edge, as in a supercell."}, "notes": ["Each mass is that of one parabolic band with as many electrons and the same conductivity or Seebeck coefficient.", "While one sign of carrier conducts, the coefficient depends on how the relaxation time changes with energy, and not on its length. The second set of values has scattering in proportion to the density of states, which in doped crystals missed measurements by more, nearly always falling short, and sometimes had the wrong sign.", "The highest power factor is sought among the dopings of 10¹⁷ to 10²¹ per cm³ that give the coefficient the carriers' own sign, and leave the Fermi level within 0.5 eV of the gap.", "Doping only moves the Fermi level in the static crystal's bands, which is crude at 10²¹ per cm³. Phonon drag and polarons are left out, and whether the crystal can be so doped or so heated isn't calculated.", "The remaining notes are on the crystal's structure and ground state.", "A real form can lie above another if it is made at high pressure or temperature. DFT can also misrank two forms, as r²SCAN puts rutile above anatase, and hcp Co above bcc.", "The gap in r²SCAN+rVV10 is typically 20 to 30% too narrow, by our tests.", "With spin–orbit coupling a gap in r²SCAN+rVV10 is usually too narrow, so it needn't be nearer the real one than the gap without."], "caution": "Some of these results are doubtful; see the notes after them.", "values": {"net_doping_per_cm3": [1e+18, 1e+19, 1e+20, 1e+21], "seebeck_coefficient_microvolt_per_K": {"300 K": [-589, -391, -193, -35], "600 K": [-648, -450, -252, -68], "900 K": [-679, -484, -286, -94]}, "seebeck_coefficient_with_scattering_by_density_of_states_microvolt_per_K": {"300 K": [-590, -392, -194, -35], "600 K": [-649, -450, -252, -67], "900 K": [-672, -484, -286, -93]}, "seebeck_coefficient_by_axis_microvolt_per_K": {"a": {"300 K": [-590, -391, -193, -35], "600 K": [-649, -450, -252, -68], "900 K": [-680, -485, -286, -95]}, "c": {"300 K": [-578, -380, -181, -18], "600 K": [-628, -429, -230, -39], "900 K": [-646, -456, -257, -58]}}, "conductivity_over_relaxation_time_1e18_per_ohm_m_s": {"300 K": [0.032, 0.32, 3.2, 32], "600 K": [0.032, 0.32, 3.2, 32], "900 K": [0.032, 0.32, 3.2, 32]}, "conductivity_over_relaxation_time_by_axis_1e18_per_ohm_m_s": {"a": {"300 K": [0.047, 0.47, 4.7, 48], "600 K": [0.047, 0.47, 4.7, 48], "900 K": [0.047, 0.47, 4.7, 48]}, "c": {"300 K": [0.0023, 0.023, 0.22, 1.5], "600 K": [0.002, 0.02, 0.2, 1.4], "900 K": [0.0018, 0.018, 0.18, 1.3]}}, "undoped_seebeck_coefficient_microvolt_per_K": {"600 K": 263, "900 K": 147}, "undoped_seebeck_coefficient_with_scattering_by_density_of_states_microvolt_per_K": {"600 K": 863, "900 K": 516}, "undoped_seebeck_coefficient_by_axis_microvolt_per_K": {"a": {"600 K": 241, "900 K": 135}, "c": {"600 K": 735, "900 K": 467}}, "undoped_conductivity_over_relaxation_time_1e18_per_ohm_m_s": {"600 K": 2.5e-05, "900 K": 0.0028}, "undoped_conductivity_over_relaxation_time_by_axis_1e18_per_ohm_m_s": {"a": {"600 K": 3.6e-05, "900 K": 0.0041}, "c": {"600 K": 3.2e-06, "900 K": 0.00031}}, "undoped_carriers_of_each_sign_per_cm3": {"600 K": 290000000000000.0, "900 K": 3.5e+16}, "fermi_level_above_the_conduction_band_bottom_eV": {"300 K": [-0.12, -0.06, 0.01, 0.21], "600 K": [-0.28, -0.17, -0.04, 0.21], "900 K": [-0.46, -0.28, -0.09, 0.2]}, "conductivity_mass_in_electron_masses": {"300 K": [0.89, 0.89, 0.88, 0.87], "600 K": [0.88, 0.88, 0.88, 0.87], "900 K": [0.88, 0.88, 0.88, 0.88]}, "seebeck_mass_in_electron_masses": {"300 K": [2.1, 2.1, 1.9, 1.2], "600 K": [1.7, 1.7, 1.6, 1.2], "900 K": [1.4, 1.4, 1.4, 1.1]}, "highest_power_factor_over_relaxation_time_1e10_W_per_m_K2_s": {"300 K": 12, "600 K": 24, "900 K": 36}, "doping_at_that_power_factor_per_cm3": {"300 K": 1e+20, "600 K": 3e+20, "900 K": 4e+20}, "seebeck_coefficient_at_that_power_factor_microvolt_per_K": {"300 K": -167, "600 K": -166, "900 K": -168}, "gap_of_these_bands_eV": 1.32}, "structure": {"cell": {"a": 3.688, "c": 31.475}, "sites": [["Hf", "6c", 0, 0, 0.2068], ["N", "6c", 0, 0, 0.1392], ["I", "6c", 0, 0, 0.3901]], "relaxed_in": "r²SCAN+rVV10", "starting_structure": "a calculated one from the Materials Project"}, "ground_state": {"method": "r²SCAN+rVV10", "program": "dft", "energy_above_hull_meV_per_atom": 40, "magnetic_order": "none"}, "notes_on_the_results": {"notes": ["The bands are r²SCAN's, corrected by a fit to HSE06's own levels at 38 k-points. Near the edges the fit misses a point that is left out of it by about 2 meV, on average.", "The bands have a gap of 1.32 eV, against a gap of 0.84 eV in r²SCAN with spin–orbit coupling.", "Within 0.3 eV of their bottom, the conduction bands have minima at a point near k = (0.33, 0.32, 0) (2 valleys). Here k is in the reciprocal axes of the conventional cell. Valleys with a barrier of under 15 meV between them count as one. Where two bands cross, the interpolation can make the crossing look like a valley.", "The sums count the calculated bands' states within 1.2 eV of the band edges, with BoltzTraP2's limit on the Fermi function's argument (fd._FD_XMAX) set to 60. For the second set, our script finds the mean squared velocity at each energy in bins of 0.005 meV, on up to eight randomly shifted k-meshes.", "BoltzTraP2 interpolated the bands from 317 k-points that symmetry leaves distinct, and misses further points near the edges by about 1 meV. The crystal's lattice planes lie up to 10.5 Å apart, so each k-point near a band edge was put on a line of 12 across the zone, at right angles to those planes. As a check, the sums were repeated with lines of half as many, and with a Fourier series that is smoother from one line to the next, each time with other random shifts. That changes the given tables of Seebeck coefficients and conductivities by 1% or less, with a coefficient's size taken as at least 86 μV/K and at most 500.", "At 900 K and light doping, the undoped crystal's own electrons and holes shrink the second set's values. Those values then hang on the gap.", "The undoped values hang on the gap, and the coefficient above all on the assumption that electrons and holes have the same relaxation time. At 600 and 900 K they hold only for a perfect crystal, since a real one's defects can outnumber so few carriers. At 300 K so few carriers cross the gap that they aren't given.", "The values without an axis are for grains of all orientations side by side. It can conduct under 5% as well along c as it does at best, so the coefficient there is of little use, and a few carriers of the other sign can set it.", "The remaining notes are on the crystal's structure and ground state.", "The crystal lies 40 meV per atom above another structure of this formula, one built by analogy with a form of ZrNI, in space group Pmmn."]}, "run_times": {"this_property": ["r²SCAN single point, 2 runs (6 atoms): 10 s (100 k-points) and 11 s (432 k-points) on 4 vCPUs (AMD EPYC).", "r²SCAN single point with band energies, 3 runs (6 atoms, 100 k-points): from 6 s (bands at 19 k-points) to 10 s (bands at 61 k-points) on 4 vCPUs (AMD EPYC), summing to 24 s.", "r²SCAN+SOC single point with band energies, 2 runs (6 atoms, 100 k-points): 10 s (bands at 49 k-points) and 14 s (bands at 98 k-points) on 16 vCPUs (AMD EPYC).", "r²SCAN+SOC single point with band energies, 3 runs (6 atoms, 100 k-points): from 9 s (bands at 20 k-points) to 16 s (bands at 23 k-points) on 4 vCPUs (AMD EPYC), summing to 35 s.", "Gaussian-process model of a hybrid's correction to the bands, 3 runs: 1 to 2 s each on 4 vCPUs (Intel Xeon), summing to 4 s.", "HSE06+SOC single point with band energies, 2 runs (6 atoms, 49 k-points, light settings): 57 s (bands at 12 k-points) and 63 s (bands at 18 k-points) on 16 vCPUs (AMD EPYC).", "r²SCAN+SOC single point with band energies, 2 runs (6 atoms, 100 k-points): 28 s (bands at 87 k-points) and 30 s (bands at 86 k-points) on 16 vCPUs (Intel Xeon).", "BoltzTraP2, band interpolation and Boltzmann transport, 3 runs (6 atoms, 5 bands): from 7 s to 10 s (both of those: 317 irreducible k-points) on 4 vCPUs (AMD EPYC), summing to 27 s.", "BoltzTraP2, band interpolation and search for valleys (6 atoms, 5 bands, 150 irreducible k-points): 4 s on 4 vCPUs (AMD EPYC).", "Together these used 62 vCPU-minutes."]}}